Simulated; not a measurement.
{"material": "amorphous SiO₂/largely crystalline HfO₂ with an oxide layer of 50% Nb and 50% Tm", "family": "dipole layers between amorphous silica and largely crystalline hafnia", "design": {"dopant": "Tm", "codopant": "Nb", "share": 50}, "added_cations_1e14_per_cm2": {"Nb": 3.63, "Tm": 3.63}, "method": "Learned potentials made this structure. NEP89 quenched the two films, and PET-MAD relaxed them, and then, with every mass set to 25 u, melted the middle of the stack at 5000 K, held it at 3200 K for 4.5 ps, cooled it to 1400 K in 9 ps and then to 100 K, and relaxed it. r²SCAN in our DFT code at 500 eV (PAW, Γ point, dipole correction) then relaxed it for up to 12 steps, towards 0.12 eV/Å. Atoms tagged 0 stayed where the potentials put them, and those tagged 2 moved as one body. The undoped stacks' and crystalline oxides' values were calculated beforehand in our DFT code, with the same PAW files. A threshold shift is the vacuum step of a blank, which is the same stack with a layer of HfO₂, less this stack's. The learned potential is poor for open 4f shells, so it melted Lu in place of Tm, and only the DFT relaxation tells the two apart. There Tm is trivalent, with its 4f electrons held in the core, so their levels are left out of the gap.", "check_against_measurements": "This method missed its check: for six elements, differences between mean shifts were 0.32 V off, where 0.25 was allowed and predicting no change gives 0.44. That supports a large change's direction, and not its size. The other quantities are unchecked. No measured shift was compared for Nb. No measured shift was compared for Tm.", "limits": "There is no silicon channel, gate metal or fixed charge, and the layer was put at the interface by hand. The potentials have no explicit long-range electrostatics. PET-MAD's energies favour large dipoles more than r²SCAN's do, so it probably exaggerates differences between layers. The slab's free faces can set its gap. The melt's height is fixed by an assumed volume for each oxide, which the added thickness mostly repeats.", "note": "This is one small glass. Its step scatters from glass to glass by 0.6 to 1.2 V, depending on the layer, so only the mean of many is a prediction. A state's shares are as our DFT code divides it among the atoms, and another division would give other shares.", "caution": "Some of these results are doubtful; see the notes after them.", "zero_of_the_shifts": "The blank only adds HfO₂ to HfO₂, which should shift nothing, yet its vacuum step lies 0.26 ± 0.05 V from that of the stack with no layer, for an unknown cause. So the zero of these shifts is unsure by about that much, and those from the blank were mostly more negative than the measured ones. This layer's mean shift is negative from the blank and positive from the stack with no layer, so the calculation doesn't show which way it moves a threshold.", "threshold_shift_of_all_cells_V": {"mean": -0.153, "standard_error": 0.073, "cells": 128, "mean_from_the_stack_with_no_layer": 0.112}, "r2SCAN": {"vacuum_step_hafnia_less_silica_eV": -0.128, "slab_gap_eV": 3.112, "highest_filled_state_shares": {"Si": 0.0, "O": 0.95, "Hf": 0.04, "Tm": 0.0, "Nb": 0.01}, "lowest_empty_state_shares": {"Si": 0.01, "O": 0.31, "Hf": 0.03, "Tm": 0.01, "Nb": 0.65}, "threshold_shift_V": -1.033, "largest_force_left_eV_per_angstrom": 0.115, "dopants": {"Nb": {"effective_coordination_number": 4.3, "oxygen_bond_angstrom": 1.908, "share_of_its_oxygens_on_Si": 0.06, "share_of_its_oxygens_on_Hf": 0.56}, "Tm": {"effective_coordination_number": 4.84, "oxygen_bond_angstrom": 2.199, "share_of_its_oxygens_on_Si": 0.29, "share_of_its_oxygens_on_Hf": 0.29}}, "Si_O_Si_bridges": 46, "oxygens_on_one_Si": 4, "O_O_bonds": 0}, "structure_from_the_learned_potentials": {"cell_angstrom": [10.5, 10.5, 30.0], "elements": "Si Si O O Si O Si O Si Si O O O O O O Si O O Si O O Si O O O O O Si O O O O Si O O Si Si O O Si O Si Si O O Si Si O O O O O O Si O O O O O O O Si O O Si O Si Si O O Si O O O O O O Hf O Hf O O O Hf O O O O O O O Hf O O Hf O O O Hf O Hf Hf Hf Hf O Hf O Hf Hf O Hf O O O O O Hf O O Hf Hf O O Hf Hf O O O O O O O O O Hf Hf O O O Hf O Hf Hf Tm O O O O Nb Tm O O O O O Nb Nb Nb Tm O O O Tm O O O O", "tags": "010100001110000111011110010011111110011000011100010101100011100111101110222111122111211111221222111121221221211221212112212121111211122211211112111111111111111111111111", "positions_angstrom": [[4.026, 0.804, 6.241], [7.858, 4.09, 11.379], [7.85, 9.579, 5.395], [7.918, 5.186, 10.142], [6.425, 9.243, 6.153], [7.815, 1.216, 8.609], [9.622, 6.257, 6.07], [5.628, 2.714, 8.888], [4.21, 6.652, 12.742], [2.557, 2.76, 10.753], [1.064, 5.621, 11.873], [0.784, 2.546, 5.55], [5.471, 4.987, 5.601], [0.204, 5.222, 5.37], [9.85, 6.064, 7.689], [6.791, 7.422, 9.887], [6.807, 1.907, 9.67], [1.642, 10.018, 9.672], [6.724, 6.075, 7.662], [6.79, 5.957, 9.27], [10.401, 4.392, 9.794], [3.421, 4.002, 10.23], [0.203, 4.318, 11.39], [9.876, 7.841, 5.723], [8.093, 5.905, 5.561], [5.694, 9.022, 11.409], [2.8, 4.302, 5.489], [1.184, 4.244, 7.563], [6.639, 7.731, 11.459], [5.92, 0.963, 10.644], [1.522, 6.306, 9.338], [2.279, 1.946, 9.41], [4.394, 3.823, 15.421], [4.652, 4.018, 9.17], [5.447, 5.246, 9.776], [3.598, 0.368, 7.774], [8.024, 10.09, 8.518], [1.788, 6.73, 10.899], [5.798, 6.7, 12.369], [4.524, 2.376, 6.085], [1.084, 0.961, 5.853], [5.212, 10.276, 5.769], [9.383, 9.387, 5.965], [8.612, 9.616, 11.617], [9.3, 4.203, 12.145], [3.579, 2.077, 11.814], [1.238, 4.073, 5.951], [2.177, 0.593, 8.563], [4.113, 4.438, 7.742], [4.752, 0.21, 12.945], [6.049, 7.687, 5.754], [3.31, 6.976, 11.397], [2.629, 0.649, 5.373], [8.257, 9.669, 10.042], [5.968, 10.496, 11.921], [6.734, 9.429, 7.755], [9.28, 9.691, 7.57], [1.032, 0.646, 7.441], [7.854, 2.681, 10.589], [1.203, 3.052, 11.573], [0.997, 8.088, 11.229], [10.432, 10.447, 5.272], [4.257, 4.004, 6.185], [3.875, 7.683, 14.006], [5.803, 6.563, 15.837], [1.119, 9.68, 11.18], [10.133, 10.135, 11.719], [0.467, 5.274, 8.583], [3.25, 0.823, 12.862], [8.127, 8.114, 12.055], [2.176, 10.325, 12.213], [6.55, 6.152, 6.068], [5.478, 9.778, 23.916], [7.944, 8.359, 22.574], [2.928, 9.902, 24.029], [1.73, 1.078, 18.687], [9.118, 9.687, 20.498], [0.198, 1.204, 21.992], [2.489, 2.972, 18.545], [10.451, 9.93, 24.072], [9.78, 1.355, 23.72], [6.633, 4.092, 12.382], [0.227, 8.165, 22.052], [6.981, 8.407, 18.578], [9.547, 4.693, 23.587], [1.438, 4.81, 18.357], [3.717, 5.216, 13.287], [1.342, 6.542, 20.207], [6.303, 2.957, 19.488], [0.24, 4.744, 21.944], [3.039, 6.559, 23.957], [7.968, 4.507, 22.403], [4.978, 1.4, 19.932], [0.543, 3.018, 23.866], [8.413, 6.385, 24.047], [6.699, 9.963, 22.346], [8.993, 9.37, 15.699], [9.789, 2.888, 17.127], [5.406, 4.838, 21.957], [2.716, 6.477, 18.343], [5.508, 1.303, 22.111], [5.234, 8.315, 19.672], [4.183, 8.241, 23.468], [1.873, 3.014, 22.34], [8.035, 10.195, 18.809], [2.696, 8.268, 22.054], [1.584, 9.965, 22.423], [6.185, 9.22, 15.231], [4.235, 1.055, 23.72], [0.108, 0.934, 19.879], [4.082, 6.56, 19.849], [9.605, 8.034, 23.624], [0.353, 6.445, 23.928], [5.331, 8.436, 21.759], [2.773, 4.806, 22.113], [0.965, 2.986, 20.179], [5.76, 1.745, 24.728], [5.217, 4.76, 19.92], [9.315, 6.623, 20.39], [8.63, 2.965, 24.428], [6.909, 6.333, 22.53], [0.057, 4.918, 19.881], [8.018, 0.875, 22.998], [6.263, 5.558, 18.327], [4.302, 4.942, 23.622], [7.969, 6.555, 18.89], [10.031, 9.975, 18.327], [4.043, 9.99, 19.614], [4.017, 4.497, 18.173], [3.459, 3.019, 23.791], [1.29, 9.824, 20.428], [6.643, 6.547, 20.51], [4.172, 1.596, 18.062], [5.531, 6.771, 23.904], [2.713, 1.15, 22.199], [1.666, 6.469, 22.359], [7.919, 2.9, 18.046], [6.494, 10.379, 20.238], [5.991, 4.298, 24.408], [3.77, 3.023, 20.296], [2.749, 9.944, 17.898], [8.759, 1.63, 19.458], [0.016, 8.296, 19.812], [6.82, 2.812, 23.489], [7.729, 0.581, 15.102], [9.573, 7.51, 17.999], [2.894, 1.574, 14.197], [1.27, 10.056, 16.396], [0.677, 4.187, 14.816], [4.778, 8.275, 15.705], [1.987, 5.837, 14.758], [2.142, 2.511, 16.57], [9.687, 1.539, 14.739], [3.844, 9.972, 16.173], [5.982, 1.813, 14.607], [7.542, 0.062, 12.514], [5.282, 4.955, 16.635], [10.479, 8.725, 16.503], [0.385, 2.595, 15.678], [5.022, 3.358, 13.406], [4.262, 8.116, 17.78], [8.81, 4.622, 18.868], [3.209, 6.19, 16.401], [4.233, 1.626, 15.876], [1.63, 8.223, 18.243], [0.702, 7.377, 15.426], [6.754, 3.772, 16.614], [7.453, 0.983, 17.272]]}, "structure_after_r2SCAN": {"cell_angstrom": [10.5, 10.5, 30.0], "elements": "Si Si O O Si O Si O Si Si O O O O O O Si O O Si O O Si O O O O O Si O O O O Si O O Si Si O O Si O Si Si O O Si Si O O O O O O Si O O O O O O O Si O O Si O Si Si O O Si O O O O O O Hf O Hf O O O Hf O O O O O O O Hf O O Hf O O O Hf O Hf Hf Hf Hf O Hf O Hf Hf O Hf O O O O O Hf O O Hf Hf O O Hf Hf O O O O O O O O O Hf Hf O O O Hf O Hf Hf Tm O O O O Nb Tm O O O O O Nb Nb Nb Tm O O O Tm O O O O", "tags": "010100001110000111011110010011111110011000011100010101100011100111101110222111122111211111221222111121221221211221212112212121111211122211211112111111111111111111111111", "positions_angstrom": [[4.026, 0.804, 6.241], [7.943, 4.185, 11.342], [7.85, 9.579, 5.395], [7.988, 5.357, 10.175], [6.425, 9.243, 6.153], [7.815, 1.216, 8.609], [9.622, 6.257, 6.07], [5.628, 2.714, 8.888], [4.308, 6.616, 12.654], [2.573, 2.728, 10.725], [1.172, 5.589, 11.85], [0.784, 2.546, 5.55], [5.471, 4.987, 5.601], [0.204, 5.222, 5.37], [9.85, 6.064, 7.689], [6.751, 7.501, 9.805], [6.862, 1.979, 9.672], [1.71, 10.024, 9.694], [6.724, 6.075, 7.662], [6.809, 6.007, 9.267], [10.429, 4.396, 9.806], [3.466, 3.972, 10.251], [0.267, 4.312, 11.397], [9.876, 7.841, 5.723], [8.093, 5.905, 5.561], [5.823, 9.118, 11.378], [2.8, 4.302, 5.489], [1.184, 4.244, 7.563], [6.703, 7.782, 11.392], [6.056, 1.136, 10.81], [1.559, 6.289, 9.302], [2.257, 1.979, 9.354], [4.577, 3.762, 15.303], [4.674, 4.022, 9.168], [5.503, 5.227, 9.776], [3.598, 0.368, 7.774], [8.024, 10.09, 8.518], [1.857, 6.702, 10.861], [5.882, 6.721, 12.266], [4.524, 2.376, 6.085], [1.084, 0.961, 5.853], [5.212, 10.276, 5.769], [9.383, 9.387, 5.965], [8.692, 9.602, 11.596], [9.361, 4.251, 12.149], [3.569, 1.949, 11.732], [1.238, 4.073, 5.951], [2.177, 0.593, 8.563], [4.113, 4.438, 7.742], [4.79, 0.168, 12.955], [6.049, 7.687, 5.754], [3.385, 6.965, 11.325], [2.629, 0.649, 5.373], [8.303, 9.695, 10.034], [6.077, 10.555, 12.001], [6.734, 9.429, 7.755], [9.28, 9.691, 7.57], [1.032, 0.646, 7.441], [7.961, 2.846, 10.434], [1.23, 3.018, 11.56], [1.04, 8.044, 11.186], [10.432, 10.447, 5.272], [4.257, 4.004, 6.185], [3.998, 7.622, 13.933], [5.974, 6.498, 15.729], [1.184, 9.63, 11.187], [10.208, 10.112, 11.694], [0.467, 5.274, 8.583], [3.283, 0.754, 12.85], [8.209, 8.091, 11.982], [2.232, 10.198, 12.266], [6.55, 6.152, 6.068], [5.738, 9.672, 23.811], [8.204, 8.253, 22.468], [3.189, 9.796, 23.924], [1.942, 0.977, 18.588], [9.366, 9.623, 20.396], [0.46, 1.102, 21.892], [2.716, 2.87, 18.474], [10.712, 9.824, 23.967], [10.04, 1.249, 23.614], [6.716, 4.119, 12.33], [0.478, 8.053, 21.944], [7.232, 8.304, 18.483], [9.807, 4.587, 23.481], [1.668, 4.71, 18.274], [3.852, 5.16, 13.164], [1.582, 6.447, 20.102], [6.54, 2.863, 19.369], [0.496, 4.648, 21.84], [3.3, 6.453, 23.852], [8.228, 4.401, 22.297], [5.229, 1.308, 19.84], [0.804, 2.912, 23.76], [8.673, 6.279, 23.942], [6.96, 9.857, 22.241], [9.204, 9.277, 15.625], [9.973, 2.786, 16.908], [5.673, 4.72, 21.853], [2.943, 6.382, 18.274], [5.768, 1.197, 22.005], [5.479, 8.224, 19.563], [4.443, 8.135, 23.362], [2.133, 2.908, 22.235], [8.272, 10.104, 18.692], [2.956, 8.162, 21.948], [1.845, 9.859, 22.318], [6.377, 9.143, 15.065], [4.495, 0.949, 23.615], [0.333, 0.831, 19.793], [4.329, 6.465, 19.75], [9.865, 7.928, 23.519], [0.613, 6.339, 23.823], [5.595, 8.328, 21.648], [3.034, 4.7, 22.007], [1.192, 2.887, 20.083], [6.021, 1.639, 24.622], [5.478, 4.667, 19.817], [9.544, 6.521, 20.295], [8.891, 2.859, 24.323], [7.169, 6.227, 22.424], [0.292, 4.818, 19.784], [8.279, 0.769, 22.893], [6.498, 5.474, 18.196], [4.563, 4.836, 23.516], [8.215, 6.444, 18.782], [10.264, 9.842, 18.23], [4.294, 9.896, 19.512], [4.257, 4.394, 18.087], [3.719, 2.913, 23.685], [1.541, 9.716, 20.32], [6.889, 6.411, 20.394], [4.399, 1.512, 17.98], [5.792, 6.665, 23.798], [2.973, 1.044, 22.093], [1.926, 6.363, 22.253], [8.15, 2.812, 17.913], [6.748, 10.283, 20.125], [6.251, 4.192, 24.302], [4.008, 2.914, 20.223], [2.96, 9.843, 17.823], [9.011, 1.54, 19.305], [0.25, 8.194, 19.724], [7.08, 2.706, 23.383], [7.955, 0.497, 15.007], [9.82, 7.382, 17.902], [2.959, 1.544, 14.171], [1.497, 9.963, 16.303], [0.896, 4.017, 14.636], [4.978, 8.211, 15.595], [2.185, 5.709, 14.693], [2.374, 2.462, 16.509], [9.952, 1.37, 14.588], [4.073, 9.903, 16.096], [6.163, 1.728, 14.459], [7.67, 0.044, 12.544], [5.478, 4.877, 16.536], [10.699, 8.625, 16.423], [0.642, 2.435, 15.524], [5.133, 3.266, 13.297], [4.484, 8.028, 17.677], [9.053, 4.51, 18.753], [3.426, 6.072, 16.334], [4.432, 1.566, 15.81], [1.855, 8.122, 18.143], [0.91, 7.265, 15.351], [6.918, 3.649, 16.51], [7.659, 0.885, 17.162]]}, "notes_on_the_results": {"known_limit": "Where our DFT code holds a lanthanide's 4f shell in the core, it uses pslibrary's PAW files with an added f projector. That projector was set by agreement with VASP, so a repeat in VASP isn't wholly independent. "}, "run_times": ["melt and quench of 2 cells with the learned potential PET-MAD, 64 runs (168 atoms): 2,195 to 6,364 s each on 4 vCPUs (AMD EPYC, Intel Xeon).", "r²SCAN relaxation in our DFT code, 128 runs (168 atoms): 156 to 834 s each on 16 vCPUs (AMD EPYC, Intel Xeon).", "HSE06 single point in our DFT code, 4 runs (168 atoms): 662 to 961 s each on 16 vCPUs (AMD EPYC)."]}